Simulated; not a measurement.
{"material": "amorphous Co₆₆B₁₈Hf₁₆", "nominal_atomic_percent": {"B": 18.0, "Co": 66.0, "Hf": 16.0}, "how_its_cells_were_made": "The learned potential PET-OMat-S 1.0 cooled 4 melts of about 100 atoms (starting temperature 3600 to 4300 K) at 100 to 120 K/ps, with its pressure corrected to DFT's, to 45% of their starting temperature, and then to 300 K in a few ps. VASP, in r²SCAN at one k-point, with collinear spin from a ferromagnetic start, then relaxed each glass's atoms and volume at 0 K. So fast a quench leaves more disorder than a real glass has, and the composition may really crystallise or unmix.", "cell": "Number 1 of 3. One cell's values scatter about the glass's.", "atoms_in_the_cell": {"B": 18, "Co": 66, "Hf": 16}, "structure": {"method": "A learned potential's quench, relaxed in r²SCAN by VASP.", "cubic_cell_side_angstrom": 10.455, "positions_angstrom": {"B": [[3.59, 10.41, 8.29], [6.58, 5.35, 7.21], [7.27, 2.72, 3.62], [4.43, 7.64, 9.99], [0.7, 0.25, 10.19], [4.33, 8.96, 2.43], [0.46, 7.48, 6.04], [0.73, 1.01, 7.35], [5.09, 1.38, 0.88], [2.21, 7.12, 3.19], [10.07, 8.52, 2.15], [8.74, 8.32, 3.49], [8.51, 2.13, 9.64], [2.35, 4.14, 7.77], [7.19, 6.95, 0.97], [5.82, 2.57, 7.97], [0.98, 5.94, 3.65], [3.42, 1.86, 1.09]], "Co": [[6.35, 2.64, 1.81], [0.85, 6.91, 1.73], [2.71, 7.9, 9.07], [3.46, 7.31, 1.43], [6.74, 4.67, 3.51], [0.38, 7.87, 4.05], [1.58, 10.06, 8.58], [3.64, 1.68, 4.88], [3.85, 2.82, 7.3], [2.09, 2.18, 3.2], [3.75, 0.58, 2.63], [7.09, 7.32, 7.37], [0.56, 4.11, 3.1], [0.66, 3.07, 7.09], [9.44, 1.3, 6.5], [6.73, 2.99, 9.9], [2.18, 6.52, 5.17], [0.6, 4.25, 9.02], [7.2, 7.88, 9.59], [8.06, 8.6, 1.67], [8.05, 1.07, 2.6], [7.36, 1.31, 8.09], [5.75, 1.5, 3.87], [4.2, 5.49, 4.15], [8.73, 7.65, 5.33], [0.62, 9.66, 6.24], [1.33, 8.86, 0.4], [5.57, 6.37, 5.69], [10.33, 5.61, 5.33], [2.06, 9.09, 2.56], [2.06, 3.33, 1.09], [4.9, 5.07, 1.98], [9.84, 10.45, 1.28], [4.19, 3.14, 2.93], [4.93, 1.29, 9.23], [9.75, 0.82, 8.88], [7.11, 4.81, 1.06], [5.98, 10.3, 2.2], [5.68, 8.41, 0.87], [1.49, 5.91, 7.36], [7.55, 1.36, 5.31], [10.37, 1.93, 2.55], [2.62, 0.85, 6.78], [2.36, 10.16, 4.56], [1.01, 1.56, 5.15], [0.28, 4.76, 0.85], [8.91, 4.07, 10.04], [5.97, 8.59, 5.87], [10.33, 2.28, 0.26], [1.65, 0.8, 1.37], [7.23, 5.49, 9.13], [5.01, 6.77, 8.24], [7.77, 5.49, 5.51], [8.66, 3.42, 2.09], [5.22, 4.37, 8.49], [7.25, 9.75, 4.23], [9.0, 6.4, 0.28], [4.81, 9.85, 4.32], [2.6, 5.19, 2.44], [4.52, 3.39, 0.31], [0.76, 6.66, 9.82], [5.35, 9.16, 8.58], [3.77, 5.38, 6.82], [3.78, 7.87, 4.05], [5.49, 6.1, 0.09], [0.62, 8.09, 7.88]], "Hf": [[9.56, 8.75, 9.85], [3.67, 9.91, 0.21], [9.27, 3.26, 4.72], [2.23, 2.06, 9.24], [7.08, 0.18, 10.39], [5.63, 3.61, 5.56], [9.39, 6.27, 7.84], [3.01, 5.36, 9.91], [8.29, 3.49, 7.58], [2.22, 3.96, 5.24], [6.18, 7.38, 3.27], [9.87, 10.35, 4.08], [3.22, 8.45, 6.62], [9.02, 6.0, 2.89], [8.27, 9.56, 7.05], [5.34, 0.58, 6.61]]}}, "density": {"method": "The volume that VASP's r²SCAN gave after the learned potential's quench.", "known_error": "Against 31 measured amorphous metals it was 3% high on average, and its root-mean-square error in a change was 9%.", "g_per_cm3": 10.1}}